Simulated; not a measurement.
{"formula": "K2TlInCl6", "space_group": "R3", "property": "refractive index and optical absorption", "method": {"name": "r²SCAN+rVV10 by independent particles, moved to HSE06's gap, without excitons, local fields, phonons or spin–orbit coupling", "program": "dft", "known_error": "In our tests on 54 crystals with direct gaps over 1.2 eV, it missed the refractive index measured below the gap by 3% on average, while Abbe numbers were about a quarter too high, and absorption near the edge was often only half the measured."}, "notes": ["The onsets share the error of HSE06's gap. In our tests on 31 oxides and halides of Zn, Cd, Ga, In, Ge, Sn or Sb, HSE06's gap was nearly always narrower than the measured one, by 0.55 eV on average.", "In our tests on five halides of Tl or Pb, HSE06's gap with the coupling was 0.4 to 1.0 eV narrower than the measured one.", "Coordinates of k are in the reciprocal axes of the conventional cell.", "The remaining notes are on the crystal's structure and ground state.", "Without spin–orbit coupling, the gap in r²SCAN+rVV10 of a halide of Tl or Pb is typically about 10% too narrow."], "caution": "Some of these results are doubtful; see the notes after them.", "structure": {"cell": {"a": 7.591, "c": 18.61}, "sites": [["K", "3a", 0, 0, 0], ["K", "3a", 0, 0, 0.4876], ["Tl", "3a", 0, 0, 0.2133], ["In", "3a", 0, 0, 0.7047], ["Cl", "9b", 0.035, 0.4139, 0.4451], ["Cl", "9b", 0.0807, 0.6939, 0.2888]], "relaxed_in": "r²SCAN+rVV10", "starting_structure": "a calculated one from the Alexandria database"}, "values": {"refractive_index_at_long_wavelengths": 1.75, "electronic_permittivity": 3.05, "refractive_index_at_589_nm": 1.79, "refractive_index_at_589_nm_by_polarisation": {"across c": 1.8, "along c": 1.78}, "birefringence_at_long_wavelengths": 0.016, "birefringence_at_589_nm": 0.018, "abbe_number": 24, "onset_of_direct_absorption_at_1_per_μm_eV": 4.3, "onset_above_band_gap_eV": 0.36, "onset_of_direct_absorption_at_10_per_μm_eV": 4.31, "direct_absorption_at_589_nm_per_μm": 0, "efficiency_of_an_ideal_solar_cell_0.5_μm_thick_by_direct_absorption_percent": 0.0}, "ground_state": {"method": "r²SCAN+rVV10", "program": "dft", "energy_above_hull_meV_per_atom": 48, "magnetic_order": "none"}, "notes_on_the_results": {"notes": ["Every transition is moved up by 0.61 eV, which makes the least direct gap 4.30 eV, as in HSE06. The band gap in HSE06 is 3.94 eV, and without phonons nothing is absorbed between the two.", "The transition across r²SCAN+rVV10's least direct gap, at the zone-boundary point k = (0.5, 0, 0.5), is allowed: its Kane energy 2|p|²/m is 1.72 eV, as a mean over polarisations (2.3 across c and 0.57 along c).", "Up to 11 eV, the mean ε₂, smoothed by 0.1 eV, has peaks of 2.3 at 4.4 eV, 2.4 at 6.1 eV, 5.2 at 7.3 eV and 4.1 at 10.2 eV.", "Spin–orbit coupling, which is left out, narrows the least direct gap by 0.08 eV, and may move the onsets by as much."]}, "run_times": {"this_property": ["HSE06 single point with band energies (10 atoms, 16 k-points, bands at 2 k-points): 20 s on 16 vCPUs (Intel Xeon).", "r²SCAN+rVV10 single point with independent-particle optics (10 atoms, 4×4×4 k-mesh, 98 bands, k·p interpolation between the k-points): 23 s on 4 vCPUs (AMD EPYC).", "r²SCAN+rVV10 single point with independent-particle optics (10 atoms, 4×4×4 k-mesh, 1 k-point for the optics, 27 empty bands): 17 s on 4 vCPUs (AMD EPYC).", "Together these used 8.0 vCPU-minutes."]}}